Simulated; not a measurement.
{"formula": "Y3Ni7B2", "space_group": "P6_3/mmc", "property": "pair of antisites", "of": {"defect": "B and Ni on each other's sites", "charge": 0}, "method": {"name": "r²SCAN supercell, relaxed in a fixed cell", "program": "dft", "known_error": "It wasn't checked against measurement; in our tests larger cells changed it by up to 0.52 eV, and may change it by more where the two atoms aren't neighbours or leave their sites."}, "notes": ["Two nearby atoms of unlike elements, from among B, Ni and Y, were exchanged in a supercell of 96 atoms that repeats every 10.1 Å, and all atoms were relaxed in the fixed cell.", "An element's sites are numbered in the order in which the structure lists them."], "values": {"energy_to_exchange_two_nearby_atoms_eV": 1.7}, "structure": {"cell": {"a": 5.06, "c": 14.189}, "sites": [["Y", "2c", "1/3", "2/3", 0.25], ["Y", "4f", "1/3", "2/3", 0.0318], ["Ni", "2a", 0, 0, 0], ["Ni", "12k", 0.1652, 0.3304, 0.6498], ["B", "2b", 0, 0, 0.25], ["B", "2d", "1/3", "2/3", 0.75]], "relaxed_in": "r²SCAN", "starting_structure": "a calculated one from the Materials Project"}, "ground_state": {"method": "r²SCAN", "program": "dft", "energy_above_hull_meV_per_atom": 0, "magnetic_order": "none"}, "notes_on_the_results": {"notes": ["The cheapest pair that stays exchanged is B2–Ni2 (2.05 Å), whose exchange takes 1.70 eV.", "The mean distance to the atoms that were nearest to each site goes from 2.05 to 2.39 Å with Ni on B2's site (1 B and 5 Ni, which end at 1.91 to 2.74 Å) and from 2.04 to 1.89 Å with B on Ni2's site (1 B and 1 Ni). Those atoms are each site's nearest before the swap, and needn't be so afterwards. The distances that shorten by 0.4 Å or more, to under 3.6 Å, are 3 B–Ni from 2.53 to 2.00 Å, 1 B–Ni from 2.92 to 2.07 Å, 1 Ni–Y from 4.00 to 3.44 Å and 2 Ni–Ni from 4.11 to 3.33 Å. In all, 1 B and 1 Ni move by 0.8 to 0.9 Å.", "A learned potential (PET-OMat) gave DFT its first guesses, and found no other low minimum by pushing the atoms around this pair, leaving aside any in which it goes back. Also relaxed: B1–Ni2 (2.03 Å), 0.36 eV higher; Ni1–Y2 (2.96 Å), 0.57 eV higher; B1–Y1 (5.84 Å) from a pushed guess, 4.76 eV higher; B2–Y1 (5.84 Å) from a pushed guess, 5.24 eV higher. Part of that comparison is only on the relaxation's coarser k-points. B1–Y1 (2.92 Å) and B2–Y1 (2.92 Å) don't count, since on relaxing one of the two atoms goes back to its own site. Further pairs were relaxed only with that potential, which puts B2–Ni1 (4.60 Å), Ni2–Y2 (3.03 Å), Ni2–Y2 (2.97 Å) and 6 more higher, though it can misrank them."]}, "run_times": {"this_property": ["The learned potential PET-OMat, relaxations of a supercell with an antisite pair, 2 runs (96 atoms): 50 s (2 defect positions) and 56 s (14 defect positions) on 16 vCPUs (AMD EPYC).", "r²SCAN relaxation in a fixed cell, 9 runs (96 atoms, 18 k-points): from 81 s (6 steps) to 4.8 min (18 steps) on 16 vCPUs, summing to 26 min.", "r²SCAN single point, 17 runs: from 25 s (24 atoms, 576 k-points) to 12 min (96 atoms, 144 k-points) on 16 vCPUs (Intel Xeon), summing to 89 min.", "r²SCAN single point (24 atoms, 72 k-points): 17 s on 4 vCPUs (Intel Xeon).", "Together these used 31 vCPU-hours.", "Its runs, timed or not, include those on the perfect crystal."]}}